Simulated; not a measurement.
{"formula": "C24H19NO5S", "space_group": "P1", "property": "spin–orbit splittings at the band edges", "method": {"name": "r²SCAN with spin–orbit coupling", "program": "dft", "known_error": "In our tests on 11 semiconductors with no atom heavier than tellurium, r²SCAN's split-off energies were typically 5% under the measured ones (in Carrier and Wei, arXiv:cond-mat/0403409), while its gaps are usually too narrow, and its spin splittings have had only one test against measurement (Sakano et al., arXiv:1205.3005)."}, "notes": ["The bands, and so the gap, were made self-consistent with spin–orbit coupling, with no atom moved.", "Coordinates of k are in the reciprocal axes of the conventional cell.", "The remaining notes are on the crystal's structure and ground state.", "In a crystal of molecules, the gap in r²SCAN+rVV10 was typically 35 to 45% narrower than by G₀W₀ in our tests."], "structure": {"cell": {"a": 5.606, "b": 8.32, "c": 10.769, "alpha": 82.67, "beta": 80.82, "gamma": 75.78}, "sites": [["C", "1a", 0, 0, 0], ["C", "1a", 0.0187, 0.5561, 0.0834], ["C", "1a", 0.0308, 0.9019, 0.7955], ["C", "1a", 0.25, 0.9215, 0.0073], ["C", "1a", 0.2777, 0.8218, 0.8024], ["C", "1a", 0.2939, 0.0551, 0.1934], ["C", "1a", 0.3248, 0.2534, 0.7833], ["C", "1a", 0.3738, 0.9363, 0.1124], ["C", "1a", 0.3857, 0.8291, 0.9083], ["C", "1a", 0.4232, 0.0663, 0.2979], ["C", "1a", 0.4209, 0.1991, 0.6663], ["C", "1a", 0.6196, 0.2698, 0.6091], ["C", "1a", 0.6629, 0.4721, 0.2746], ["C", "1a", 0.6724, 0.3771, 0.6835], ["C", "1a", 0.6759, 0.426, 0.1536], ["C", "1a", 0.7583, 0.9406, 0.4109], ["C", "1a", 0.8088, 0.6108, 0.4332], ["C", "1a", 0.8286, 0.5602, 0.301], ["C", "1a", 0.8468, 0.4838, 0.6548], ["C", "1a", 0.8531, 0.4687, 0.0574], ["C", "1a", 0.8924, 0.7661, 0.439], ["C", "1a", 0.8921, 0.9896, 0.8951], ["C", "1a", 0.9845, 0.4886, 0.52], ["C", "1a", 1.0077, 0.6005, 0.2047], ["H", "1a", 0.0535, 0.3662, 0.4849], ["H", "1a", 0.1364, 0.6702, 0.2234], ["H", "1a", 0.1539, 0.5928, 0.0086], ["H", "1a", 0.1271, 0.1528, 0.185], ["H", "1a", 0.1726, 0.2184, 0.8469], ["H", "1a", 0.3847, 0.7531, 0.7251], ["H", "1a", 0.3462, 0.1146, 0.6236], ["H", "1a", 0.548, 0.8461, 0.1231], ["H", "1a", 0.5778, 0.7649, 0.9138], ["H", "1a", 0.5201, 0.442, 0.3482], ["H", "1a", 0.5428, 0.3603, 0.134], ["H", "1a", 0.6162, 0.9807, 0.4899], ["H", "1a", 0.6161, 0.6241, 0.477], ["H", "1a", 0.7172, 0.2465, 0.5158], ["H", "1a", 0.6986, 0.0491, 0.8906], ["H", "1a", 0.8877, 1.0229, 0.3943], ["H", "1a", 0.8588, 0.4386, 0.9617], ["H", "1a", 0.8894, 0.0668, 0.0776], ["H", "1a", 0.9456, 0.8933, 0.714], ["O", "1a", 0.1937, 0.5587, 0.5154], ["O", "1a", 0.2404, 0.8247, 0.4986], ["O", "1a", 0.3492, 0.1698, 0.3741], ["O", "1a", 0.6388, 0.9495, 0.3017], ["O", "1a", 0.8714, 0.5761, 0.7291], ["N", "1a", 0.1045, 0.7359, 0.4819], ["S", "1a", 0.4727, 0.3904, 0.8236]], "relaxed_in": "r²SCAN+rVV10", "starting_structure": "a measured one from the Crystallography Open Database"}, "values": {"r²SCAN_gap_without_the_coupling_eV": 2.73, "r²SCAN_gap_with_the_coupling_eV": 2.73, "valence_top_at": "zone-boundary point k = (0, 0.5, 0.5)", "conduction_bottom_at": "zone-boundary point k = (0.5, 0, 0.5)", "valence_spin_splitting_meV": 0, "valence_spin_splitting_coefficient_α_eV_Å": "under 0.05", "conduction_spin_splitting_meV": 0, "conduction_spin_splitting_coefficient_α_eV_Å": "under 0.05"}, "ground_state": {"method": "r²SCAN+rVV10", "program": "dft", "energy_above_hull_meV_per_atom": 296, "magnetic_order": "none"}, "notes_on_the_results": {"notes": ["Without the coupling, neither edge is a threefold level that lies clear of the other bands, so no split-off energy is given.", "Spins at the valence edge: the band's two branches lie within 1 meV of each other. Near the zone-boundary point k = (0, 0.5, 0.5) they have no splitting that is linear in k, or one with a coefficient under 0.05 eV Å.", "Spins at the conduction edge: the band's two branches lie within 1 meV of each other. Near the zone-boundary point k = (0.5, 0, 0.5) they have no splitting that is linear in k, or one with a coefficient under 0.05 eV Å.", "The remaining notes are on the crystal's structure and ground state.", "Its volume ends 7% smaller than in the measured structure from which it began. The calculation leaves out thermal and zero-point expansion."]}, "run_times": {"this_property": ["r²SCAN single point, 2 runs (50 atoms): 10 s (24 k-points) and 33 s (96 k-points) on 16 vCPUs.", "r²SCAN single point with band energies, 2 runs (50 atoms, 24 k-points): 19 s (bands at 45 k-points) and 34 s (bands at 81 k-points) on 16 vCPUs (AMD EPYC).", "r²SCAN+SOC single point with band energies (50 atoms, 24 k-points, with a search for the band edges over many further k-points): 2.0 min on 16 vCPUs (AMD EPYC).", "Together these used 57 vCPU-minutes."]}}